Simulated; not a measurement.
{"formula": "YPt2Ge", "space_group": "Cmcm", "property": "electric field gradients and quadrupole couplings", "method": {"name": "r²SCAN", "program": "dft", "known_error": "These runs use's own PAW data, which differ from the ground state's."}, "notes": ["The gradients are for atoms at rest. Vzz is the tensor's principal value of largest size. A coupling is the size of eQVzz/h, for the isotope's tabulated quadrupole moment Q (Stone, IAEA, INDC(NDS)-0833, 2021).", "Spin–orbit coupling is left out, which can move the gradients at and beside Pt. In our tests it moved some heavy elements' by next to nothing, and Bi's in Bi₂Se₃ by over half.", "We haven't compared a gradient at Pt with measurement, so the known error doesn't cover it."], "caution": "Some of these results are doubtful; see the notes after them.", "values": {"sites": {"Y": {"Vzz_1e21_V_per_m2": -3.62, "asymmetry": 0.81}, "Pt": {"Vzz_1e21_V_per_m2": 15.5, "asymmetry": 0.86, "Vzz_axis": "along a"}, "Ge": {"Vzz_1e21_V_per_m2": 3.62, "asymmetry": 0.55, "isotope": "73Ge", "quadrupole_coupling_size_MHz": 17.2, "highest_NQR_line_MHz": 2.79}}}, "structure": {"cell": {"a": 3.918, "b": 10.278, "c": 7.16}, "sites": [["Y", "4c", 0, 0.0504, 0.25], ["Pt", "8f", 0, 0.3627, 0.051], ["Ge", "4c", 0, 0.7669, 0.25]], "relaxed_in": "r²SCAN", "starting_structure": "a calculated one from the Alexandria database"}, "ground_state": {"method": "r²SCAN", "program": "dft", "energy_above_hull_meV_per_atom": 9, "magnetic_order": "none"}, "notes_on_the_results": {"notes": ["By Löwdin's projections in the DFT code, Pt's d orbitals hold 9.00 electrons, and dxy + dx²−y² − (dxz + dyz)/2 − dz² is −0.05, with z along the axis of Vzz. These counts move charge from anions to cations, so they compare only between sites with like neighbours, and to about 0.03 electron. A positive imbalance makes Vzz more positive, but uneven p orbitals, which aren't counted, often outweigh it.", "The gradient at Pt is what is left of large parts that cancel.", "At Y and Ge, a coarser mesh of k-points may change the gradient by up to a quarter, or by 0.04 × 10²¹ V/m² where it is small.", "Where the asymmetry is near 1, Vzz's sign and axis say little.", "The remaining notes are on the crystal's structure and ground state.", "The crystal lies 9 meV per atom above another structure of this formula, one built by analogy with a form of YPd₂Ge, in space group Pnma."]}, "run_times": {"this_property": ["r²SCAN single point with electric field gradients (8 atoms, 2,688 k-points): 98 s on 4 vCPUs (Intel Xeon).", "r²SCAN single point with electric field gradients on a coarser k-mesh as a check (8 atoms, 1,344 k-points): 2.1 min on 4 vCPUs (Intel Xeon).", "r²SCAN single point (8 atoms, 600 k-points): 37 s on 4 vCPUs (AMD EPYC).", "Together these used 17 vCPU-minutes."]}}